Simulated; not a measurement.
{"formula": "Ba2ScTeO6", "space_group": "Fm-3m", "property": "orbital make-up of the electronic states", "method": {"name": "r²SCAN, with Löwdin's projections of the states", "program": "our DFT code", "known_error": "In our tests on 61 crystals, our DFT code and VASP agreed within 0.05 eV on a centre and 1 point on a share nine times in ten, but another choice of orbitals often changes a share by 10 to 60% of itself, and typically moves a centre by 0.1 eV, or by 0.3 for an early metal's d and 0.7 for a metal's p."}, "notes": ["Our DFT code projects the states on free atoms' orbitals, made orthogonal by Löwdin's method, and our own script averages over energy, so counts and shares are approximate.", "A shell's centre is the mean energy of the middle 80% of its filled states, over all its element's atoms, and its marks are the means around their 10% and 90% points. Its count includes its share of the bonds, so a formally empty shell has one too.", "What a shell has below the lowest energy that is counted, as in the 2s bands of N, O and F, is left out, so its count can be short.", "Energies are from the Fermi level, and states are counted down to −12 eV, or −17 for Ba 5p and Te 5s. A shell may have gaps between its marks, so its centre is a mean and needn't be a level. Weight in a distant band can pull a mark far out, and the centre too.", "Densities of states are of both spins, and are converged to about 5%, except beside narrow peaks and in dips. Those at the Fermi level are averaged over about 0.1 eV, so beside a steep edge they take in its tail.", "The rest of the states lies in shells that aren't named, such as most elements' outer s, or in no orbital, as between the atoms. Most metals' empty p shells aren't projected on, so their neighbours' counts and shares take in part of that weight.", "The empty d shell of Ba is projected on for the shares, and not for the counts.", "The d shells of Ba and Sc are wide enough to take in part of the neighbours' states, so their weight in the filled states and at the Fermi level can be too high.", "These states are calculated without spin–orbit coupling, which would split Ba 5p and Te 5p."], "caution": "The crystal's structure or ground state is in some doubt; see the notes after the results.", "structure": {"cell": {"a": 8.328}, "sites": [["Ba", "8c", 0.25, 0.25, 0.25], ["Sc", "4a", 0, 0, 0], ["Te", "4b", 0.5, 0.5, 0.5], ["O", "24e", 0.253, 0, 0]], "relaxed_in": "r²SCAN", "starting_structure": "a calculated one from the Open Quantum Materials Database"}, "values": {"filled_shells": {"Ba 5p": {"electrons_per_atom": 5.9, "centre_eV": -13.15, "lower_mark_eV": -13.4, "upper_mark_eV": -12.3}, "Sc 3d": {"electrons_per_atom": 1.2, "centre_eV": -4.93, "lower_mark_eV": -7.4, "upper_mark_eV": -1.9}, "Te 5s": {"electrons_per_atom": 1.2, "centre_eV": -10.0, "lower_mark_eV": -12.3, "upper_mark_eV": -0.1}, "Te 5p": {"electrons_per_atom": 1.5, "centre_eV": -7.38, "lower_mark_eV": -7.8, "upper_mark_eV": -6.9}, "O 2p": {"electrons_per_atom": 5.0, "centre_eV": -4.42, "lower_mark_eV": -6.9, "upper_mark_eV": -3.2}}, "states_at_the_fermi_level_per_eV_per_atom": 0.29, "mean_states_per_eV_per_atom_in_ranges_from_the_fermi_level": {"−1.5 to 0 eV": 0.067, "−0.3 to 0 eV": 0.25, "0 to 0.3 eV": 0.26, "0 to 1.5 eV": 0.067}, "shares_at_the_fermi_level_percent": {"O 2p": 52, "Te 5s": 29, "Sc 3d": 10, "the rest": 9}, "states_at_the_fermi_level_per_eV_per_atom_of_its_element": {"Ba 5d": 0.001, "Sc 3d": 0.28, "Te 5s": 0.82, "Te 5p": 0.012, "O 2p": 0.25}}, "ground_state": {"method": "r²SCAN", "program": "our DFT code", "energy_above_hull_meV_per_atom": 93, "magnetic_order": "none", "kind_of_order_is_decided_in_this_method": false}, "notes_on_the_results": {"notes": ["Within 1.5 eV of the Fermi level the density of states, per eV and atom and averaged over about 0.1 eV, is highest (0.29) at −0.05 eV. It stays above half of that from −0.33 to +0.33 eV. Within 1.5 eV of the Fermi level it is lowest (0.000) at the upper end of that range.", "The remaining notes are on the crystal's structure and ground state.", "The magnetic order is undecided, since the lowest states are too close to rank with confidence.", "By the formula's charges, its Te has a partly filled s shell, so in the real crystal those ions may split into two valences and open a gap. In our tests BaBiO₃, SrBiO₃ and BiO₂ were metals with one Bi site, but had gaps in lower forms with two."]}, "run_times": {"this_property": ["Our DFT code, r²SCAN single point with density of states, 2 runs (10 atoms, 8×8×8 k-mesh, 14×14×14 k-mesh for the density of states): 24 to 25 s each on 4 vCPUs (AMD EPYC).", "Of these, the runs added for the analysis of the shells (methods run: r²SCAN) used 96 vCPU-seconds.", "Of these, the runs added for the analysis of the Fermi level (methods run: r²SCAN) used 1.7 vCPU-minutes.", "A calculation may also rest on runs that weren't added for it."]}}